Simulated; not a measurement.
{"material": "amorphous Zr₄₂Al₃₀Hf₂₈ oxynitride with 10% N", "nominal_atomic_percent": {"Al": 10.86, "Hf": 10.14, "N": 6.38, "O": 57.41, "Zr": 15.21}, "how_its_cells_were_made": "The learned potential PET-MAD-S 1.6 cooled 6 melts of about 99 atoms (starting temperature 3900 to 4500 K) at 87 to 99 K/ps, with its pressure corrected to DFT's, to 45% of their starting temperature, and then to 300 K in a few ps. VASP, in r²SCAN+rVV10 without spin, then relaxed each glass's atoms and volume at 0 K. Springs kept the hot anions from pairing. So fast a quench leaves more disorder than a real glass has, and the composition may really crystallise or unmix.", "cell": "Number 6 of 6. One cell's values scatter about the glass's.", "atoms_in_the_cell": {"Al": 10, "Hf": 10, "N": 6, "O": 56, "Zr": 15}, "structure": {"method": "A learned potential's quench, last relaxed in r²SCAN+rVV10 by our DFT code.", "cubic_cell_side_angstrom": 10.593, "positions_angstrom": {"Al": [[9.0, 5.08, 4.58], [6.9, 6.83, 5.57], [2.91, 1.27, 5.57], [1.59, 9.19, 1.33], [8.85, 8.73, 7.53], [5.79, 6.67, 2.63], [6.49, 9.22, 2.04], [1.07, 4.07, 6.02], [9.0, 1.19, 8.28], [8.97, 3.74, 7.45]], "Hf": [[7.92, 3.98, 1.55], [5.85, 4.51, 9.17], [0.18, 4.08, 10.06], [5.26, 9.13, 5.12], [3.75, 0.6, 2.79], [0.17, 6.49, 2.01], [2.03, 8.87, 4.63], [3.87, 6.75, 7.1], [10.39, 0.6, 5.64], [6.28, 1.36, 10.54]], "N": [[5.56, 7.84, 1.1], [6.95, 10.11, 0.47], [6.52, 7.74, 4.0], [2.07, 0.9, 8.59], [4.34, 2.1, 6.6], [4.09, 7.65, 9.23]], "O": [[6.8, 6.29, 9.51], [10.45, 1.73, 3.93], [1.68, 10.51, 5.9], [0.02, 9.07, 4.82], [4.49, 4.88, 7.71], [2.32, 1.54, 1.49], [1.44, 7.07, 3.62], [2.1, 7.89, 7.54], [10.54, 2.54, 0.92], [9.93, 4.65, 6.06], [9.78, 0.34, 9.7], [4.03, 6.48, 2.59], [4.36, 5.01, 0.03], [9.64, 7.68, 0.6], [9.48, 5.18, 8.52], [1.76, 7.49, 1.12], [0.86, 4.75, 1.64], [7.95, 8.63, 9.09], [7.64, 1.92, 1.89], [1.16, 4.11, 7.93], [4.98, 10.43, 9.35], [9.44, 10.31, 7.25], [3.73, 10.41, 4.73], [7.39, 5.21, 5.32], [6.96, 3.37, 10.47], [8.64, 0.02, 4.57], [4.7, 2.63, 9.44], [8.3, 7.83, 6.12], [9.21, 5.16, 0.55], [3.12, 4.02, 2.46], [6.55, 10.23, 6.11], [1.23, 4.28, 4.25], [5.53, 10.14, 3.16], [2.14, 5.62, 6.22], [2.35, 9.86, 10.54], [8.92, 3.79, 3.38], [7.23, 1.14, 8.64], [1.67, 2.41, 6.24], [4.89, 1.69, 1.42], [9.19, 2.1, 6.59], [9.4, 6.54, 3.61], [2.78, 1.9, 3.91], [2.04, 3.12, 10.09], [3.58, 7.69, 5.18], [8.25, 9.06, 2.35], [9.58, 2.78, 8.93], [0.16, 10.16, 1.35], [6.62, 2.5, 4.73], [5.7, 7.41, 6.68], [1.15, 5.92, 9.75], [10.01, 7.65, 8.24], [4.25, 9.66, 7.05], [6.64, 5.21, 2.21], [4.57, 5.12, 5.06], [2.47, 9.58, 2.78], [7.09, 3.87, 7.59]], "Zr": [[2.89, 5.57, 4.0], [1.04, 1.02, 10.43], [3.66, 3.19, 0.77], [5.94, 8.54, 9.79], [2.79, 2.71, 8.11], [3.65, 6.82, 0.51], [8.76, 8.58, 4.2], [5.71, 3.76, 5.94], [1.11, 2.88, 2.74], [2.95, 9.55, 8.57], [8.98, 9.63, 0.42], [8.2, 1.82, 3.78], [8.76, 6.64, 9.66], [5.57, 0.64, 7.47], [0.82, 6.25, 7.86]]}}, "density": {"method": "The volume that VASP's r²SCAN+rVV10 gave after the learned potential's quench.", "known_error": "It was 4% from the measured density (root mean square) in 45 oxide glasses and dense films.", "g_per_cm3": 6.15}, "thermal_conductivity": {"method": "Calculated by the harmonic theory of Allen and Feldman, in r²SCAN+rVV10 without spin, by our plane-wave PAW DFT code. That relaxed the cell's atoms again at its volume, to 0.003 eV/Å, and found its force constants by perturbation theory, at 500 eV and Γ. They were interpolated to 4×4×4 wavevectors, with the long-ranged forces of the Born charges. A mode's diffusivity sums its couplings to the others by the heat flux, and we gave that sum's delta function a Gaussian's standard deviation of 1.3 meV, which is four spacings of the lower half of the modes. The modes have Bose–Einstein statistics, and the structure is frozen at every temperature. Anharmonicity, the long free paths of sound waves, any electrons' heat and a film's interfaces are left out.", "known_error": "It usually reads low, and it failed its check on films. For about 55 bulk oxide glasses at room temperature, it gave a median 0.8 of the measured value, and 0.65 to 1.1 for eight in ten. About a quarter of those were measured as diffusivities, which we multiplied by our own heat capacities. For 19 oxide and nitride films the median was 0.8 too, but that range was 0.5 to 1.6, and it predicted the changes between one laboratory's films no better than assuming none. In–Zn and In–Ga–Zn oxides read 0.45 to 0.75, and no oxide of Hf or Zr could be checked. Other temperatures are nearly unchecked, and the cold values can be much lower still, as Si₃N₄'s was at 100 K.", "at_300_k_w_per_m_k": 0.902, "along_x_y_and_z_at_300_k_w_per_m_k": [0.845, 0.963, 0.896], "by_temperature_w_per_m_k": {"100 K": 0.42, "150 K": 0.598, "200 K": 0.732, "250 K": 0.83, "300 K": 0.902, "400 K": 0.992, "500 K": 1.04, "600 K": 1.07}}, "dielectric_response": {"method": "Perturbation theory in r²SCAN+rVV10 by our DFT code, on a shifted 2×2×2 mesh, with the ions' part from the harmonic modes at Γ. One soft mode can dominate that part in a cell.", "known_error": "These weren't themselves checked against measurements. In 356 oxide cells both constants were a median 2% above those of a method in VASP, whose static constant erred by about 25% against measured oxides. That one was 1.6 to 1.8 times too high for five of nine films with much La or Zr, and only 0.4 to 0.6 of the four highest measured constants, those of Nb₂O₅, SrTa₂O₆, LaLuO₃ and a bismuth borate.", "electronic_dielectric_constant": 4.36, "static_dielectric_constant": 17.1, "mean_born_charges_e": {"Al": 2.99, "Hf": 4.84, "N": -2.96, "O": -2.38, "Zr": 4.86}}, "run_times": ["r²SCAN+rVV10 relaxation, perturbation theory with a field and Allen–Feldman sums in our DFT code (97 atoms): 858 s on 16 vCPUs (AMD EPYC)."]}